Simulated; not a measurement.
{"series": "OH* → H* + O* on tetragonal WSi₂(112)", "what_changes": "the layer that covers the face", "about": "These values are gathered from the members' own records, and the series may have further members that aren't given here. A pair of members is compared in the methods that have both. The methods disagree on it if two put it in opposite orders, each by more than any stated margin, and it's otherwise too close to tell if one is within that margin. Signs are counted likewise. A percentage is null where the mean size is within the margin. Agreement between methods doesn't show that they're right.", "quantities": [{"quantity": "the top above the reactants, in eV", "methods_and_checks": ["Plane-wave PAW DFT. rev-vdW-DF2 made the structures and vibrations, from starts that learned potentials proposed, and r²SCAN+rVV10, optB88-vdW and RPBE are single points on those structures. optB88-vdW is close kin to rev-vdW-DF2, so their agreement shows little. RPBE has no dispersion, so it binds large fragments too weakly, to the slab and to each other. A star marks what is adsorbed. Energies are electronic, with no zero-point energy unless they say so. PET-MAD ran with D3 dispersion. A covered cell keeps its whole layer, and no barrier to getting through that is counted. Against 15 barriers of small molecules on Ru, Rh, Ir and NiAl, derived from measurements (three are those of functionals that match molecular beams, one of them RPBE), the mean absolute error was 0.41 eV (46% of the mean size) in rev-vdW-DF2, 0.50 (55%) in r²SCAN+rVV10, 0.35 (39%) in optB88-vdW and 0.16 (18%) in RPBE. On average rev-vdW-DF2 put the 7 from the gas 0.56 eV (77%) too low, the 5 splittings on the surface 0.29 eV (31%) too low and the 3 recombinations 0.28 eV (22%) too high. In rev-vdW-DF2, 29 differences between them of over 0.2 eV (0.87 on average) were 58% off, and 86% had the right sign. So rev-vdW-DF2 missed our pass mark (0.2 eV and 25%, with differences under 50% off and 85% right in sign). RPBE met it. Trends between faces are barely tested. No measured case had a halogen, a precursor or a large ligand, or was on Mo or a silicide. That check is of clean faces. Among spectators only two values were checked, water's binding among O on Ru and CO's barrier to burning among O on Rh (with 0.44 of a layer, against the measured 0.5), and the mean absolute error was 0.18 eV (20% of the mean size) in rev-vdW-DF2, 0.33 (37%) in r²SCAN+rVV10, 0.18 (21%) in optB88-vdW and 0.27 (30%) in RPBE. These are too few for a pass."], "members": [{"member": "none", "rev-vdW-DF2": 1.43, "r²SCAN+rVV10": 1.56, "optB88-vdW": 1.44, "RPBE": 1.67}, {"member": "O*, 18 in the cell, or 14.5 a nm²", "note": "Its own record lists doubts. ", "rev-vdW-DF2": 2.02, "r²SCAN+rVV10": 2.04, "optB88-vdW": 2.11, "RPBE": 2.25}], "agreement": {"margin": 0.05, "all methods but RPBE": {"on_each_member's_sign": {"agree": 2, "disagree": 0}, "on_each_pair's_order": {"agree": 1, "disagree": 0}}, "all methods": {"on_each_member's_sign": {"agree": 2, "disagree": 0}, "on_each_pair's_order": {"agree": 1, "disagree": 0}}, "r²SCAN+rVV10 against rev-vdW-DF2": {"on_each_member's_sign": {"agree": 2, "disagree": 0}, "on_each_pair's_order": {"agree": 1, "disagree": 0}, "mean_difference": 0.075, "mean_absolute_difference_as_percent_of_the_mean_size": 4.3, "mean_absolute_difference_in_changes_between_members_as_percent_of_their_mean_size": 18.6}, "optB88-vdW against rev-vdW-DF2": {"on_each_member's_sign": {"agree": 2, "disagree": 0}, "on_each_pair's_order": {"agree": 1, "disagree": 0}, "mean_difference": 0.05, "mean_absolute_difference_as_percent_of_the_mean_size": 2.9, "mean_absolute_difference_in_changes_between_members_as_percent_of_their_mean_size": 13.6}, "RPBE against rev-vdW-DF2": {"on_each_member's_sign": {"agree": 2, "disagree": 0}, "on_each_pair's_order": {"agree": 1, "disagree": 0}, "mean_difference": 0.235, "mean_absolute_difference_as_percent_of_the_mean_size": 13.6, "mean_absolute_difference_in_changes_between_members_as_percent_of_their_mean_size": 1.7}}}]}